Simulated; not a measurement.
{"property": "adsorption energy", "adsorbate": "GaCl3", "adsorbate_name": "gallium trichloride", "adsorbate_formula": "Cl3Ga", "surface": "bare RuAl(110)", "series": ["Adsorption of compounds of Ga on bare RuAl(110), changing the ligands", "Adsorption of the compounds MCl3 on bare RuAl(110), changing the central atom M", "Adsorption of GaCl3 on bare silicides and aluminides, changing the compound"], "definition": "The energy of the slab with one adsorbate, less those of the relaxed clean slab and the free adsorbate, so that a negative one means binding. It has no zero-point, thermal or spin–orbit term.", "method": "Plane-wave PAW DFT, with a dipole correction and Gaussian smearing of 0.2 eV, extrapolated to none. r²SCAN+rVV10 relaxed the slabs at a cutoff of 570 eV with a shifted 2×2 mesh, and their energies are single points with a Γ-centred 3×3 mesh. rev-vdW-DF2 and vdW-DF2 each relaxed the lowest structure and its references again, with no search of its own (so a looser form may be lower in it) and with the slab scaled to its own lattice, at 510 eV (570 for vdW-DF2). The free adsorbate is in a box, at Γ with 0.01 eV of smearing. The DFT code's cutoffs are the middle of a smooth edge, and its single points have its search for lower electronic states. The slab's runs have no spin, though r²SCAN+rVV10 would lower the clean one's free energy at this smearing by 0.04 eV by making it magnetic, which is probably an artefact.", "slab": "The slab was cut from the bulk crystal, with 4 atomic layers. The lowest 2 are held at the bulk's places. Its cell has 32 Ru and 32 Al, and one adsorbate on one side, which is 1.00 per nm².", "search": "The learned potential PET-MAD with D3 and another learned potential proposed poses from 208 starts and 48 further moves. DFT took a few steps in 14 trials, and went on to relax 5. The search was for the whole molecule, and didn't look for its reactions, whose products may lie much lower. Starts were put in contact, so a barrier may lie between the gas and a structure here.", "known_errors": "Against 21 measured energies of atoms, CH₃, CO and NO on late transition metals, most at a higher coverage than ours, r²SCAN+rVV10 failed our check. It missed them by 0.55 eV on average (23% of their mean), always binding too strongly, and changes between like cases by 0.14 eV (38%). The other methods' errors in the energies were 20% in rev-vdW-DF2, 8% in vdW-DF2 and 8% in RPBE. For CO and NO alone r²SCAN+rVV10's error was 51%, and it put CO on another site on 4 of 5 metals where it is measured on top. None of those adsorbates had Cl or Ga. Against the RPA on its own structures, on Cu, Ru, Mo and TiN, r²SCAN+rVV10 bound molecules more strongly by 0.42 eV on average (44%, in 38 cases), and atoms and radicals by 0.45 eV (12%, in 17). rev-vdW-DF2 did so by 21% and 13%. In 70 random cases, two searches that were at least as thorough as this one differed by over 0.05 eV in five (by up to 1.2 eV, or about 50%), and in a sixth only one of them found a minimum with the molecule whole. So a lower structure is missed in a few per cent or more. In 25 cases, 1.3 to 2 times the area moved the energy by 0.02 eV on average (1%), and 0.19 at most. On ten metallic faces two more held layers moved CO's and O's energies by 0.06 eV on average (2%), and by 0.13 at most.", "notes": ["The energies count from a single molecule, but its vapour can be largely dimers or larger clusters, from which it would bind less strongly."], "outcome": "No start stayed whole when DFT relaxed it, even one that began with no bond to the surface, so there is no value for the whole adsorbate. The rest is for the lowest product of those starts or of the same at other sites, which needn't be the lowest that there is.", "energy_of_that_product_eV": {"r²SCAN+rVV10": -3.94, "rev-vdW-DF2": -3.64, "vdW-DF2": -2.61}, "agreement": "The 3 functionals agree on the sign. They span 1.33 eV, or 34% of r²SCAN+rVV10's value.", "in_r²SCAN+rVV10": {"geometry": {"about": "A bond here is a distance within 0.4 Å of the sum of two covalent radii, or 0.3 Å with H.", "binding": "It is split into ClGa (bonded to the surface's Ru) and 2 × Cl (bonded to the surface's Al and Ru). Within the adsorbate 2 Ga–Cl bonds opened.", "bonds_to_the_surface": {"adsorbate Ga (which had bonds to 3 Cl) to surface Ru": {"ang": [2.38, 2.51], "bond_index_ICOBI": [0.58, 0.45]}, "adsorbate Cl (which had bonds to 1 Ga) to surface Ru": {"ang": [2.46, 2.47, 2.48, 2.49], "bond_index_ICOBI": [0.27, 0.26, 0.26, 0.25]}, "adsorbate Cl (which had bonds to 1 Ga) to surface Al": {"ang": [2.4, 2.41], "bond_index_ICOBI": [0.46, 0.43]}}, "height_of_its_lowest_Cl_over_the_outermost_Al_and_Ru_ang": 1.89, "its_most_changed_bonds_free_and_adsorbed_ang": {"Ga–Cl": [[2.1, 2.125]]}, "largest_move_in_the_slab_but_for_H_ang": {"Ru": 0.18}, "shortest_distance_to_its_periodic_images_ang": 6.48}, "rVV10's_term_within_the_whole_eV": -0.53, "bader_charges_e": {"net_on_the_adsorbate's_atoms": -1.17, "at_its_closest_bonds_before_and_after": {"adsorbate Ga (which had bonds to 3 Cl)": [1.61, 0.69], "surface Ru": [-1.84, -1.99], "adsorbate Cl (which had bonds to 1 Ga)": [-0.54, -0.65], "surface Al": [1.72, 1.98]}}, "dipole_of_the_free_adsorbate_debye": 0.0, "work_function_clean_and_covered_eV": [4.82, 5.37], "d_band_centre_of_the_clean_site_from_the_fermi_level_eV": {"Ru": -0.92}, "other_relaxed_structures": [{"binding": "It is split into Cl2Ga (bonded to the surface's Ru) and Cl (bonded to the surface's Al and Ru). Within the adsorbate 1 Ga–Cl bond opened.", "energy_from_the_same_zero_eV": -3.41}], "structure": {"about": "In Å, from the slab's nearest atom, with z along the outward normal.", "cell_ang": [[11.907, 0.0, 0.0], [-5.954, 8.42, 0.0], [0.0, 0.0, 27.0]], "adsorbate": ["Ga 1.39 -0.04 1.94", "Cl 4.63 0.85 1.91", "Cl 1.57 0.00 4.06", "Cl 1.61 3.50 1.88"], "nearest_atoms_of_the_slab": ["Ru 0.00 0.00 0.00", "Al 4.55 2.26 -0.03", "Al 1.55 2.04 -0.05", "Ru 3.03 4.30 0.04", "Ru 6.00 0.03 0.04", "Ru 3.13 -0.01 0.14", "Ru 0.12 4.29 0.05", "Al 1.60 -2.06 -0.05", "Al 1.57 6.45 -0.07", "Al 4.57 -2.13 -0.06", "Al 7.52 2.15 -0.02", "Al -1.38 2.17 0.02"]}}, "as_the_other_functionals_relaxed_it": {"rev-vdW-DF2": {"lattice_longer_by_percent": 0.5, "bond_from_its_Ga_to_Ru_ang": 2.41}, "vdW-DF2": {"lattice_longer_by_percent": 2.7, "bond_from_its_Ga_to_Ru_ang": 2.46}}, "orbital_levels_from_the_vacuum_eV": {"about": "An empty level within 1.2 eV of the vacuum is left out.", "r²SCAN+rVV10": {"free_adsorbate": {"highest_filled": -8.37, "lowest_empty": -2.71}}}, "runs_below": "They are those on the slab with its adsorbate, and any that ran out of memory. The references' had like inputs, and are left out with their warnings. The first steps were stopped after six on purpose, which the DFT code can call a failure.", "run_times": ["relaxations with a learned potential, and not DFT (68 atoms): 17 s on one shared H100.", "search for poses with the learned potential PET-MAD-S 1.6.0 and D3 (68 atoms): 437 s on 16 vCPUs (AMD EPYC).", "r²SCAN+rVV10 first steps from several poses in the DFT code, 5 runs (68 atoms): 164 to 564 s each on 8 vCPUs (AMD EPYC, Intel Xeon).", "r²SCAN+rVV10 relaxation, 5 runs (68 atoms): 172 to 959 s each on 8 vCPUs (AMD EPYC, Intel Xeon).", "r²SCAN+rVV10 single point, 2 runs (68 atoms): 461 to 718 s each on 8 vCPUs (Intel Xeon).", "rev-vdW-DF2 relaxation (68 atoms): 78 s on 8 vCPUs (AMD EPYC).", "rev-vdW-DF2 single point (68 atoms): 50 s on 8 vCPUs (AMD EPYC).", "vdW-DF2 relaxation (68 atoms): 162 s on 8 vCPUs (Intel Xeon).", "vdW-DF2 single point (68 atoms): 103 s on 8 vCPUs (Intel Xeon)."]}